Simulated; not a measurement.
{"formula": "La2MnN3", "space_group": "Immm", "property": "electronic permittivity and Born charges", "method": {"name": "HSE06 perturbation theory, with the ions held, on the structure from r²SCAN, in its magnetic order and averaged over that order's domains", "program": "dft", "known_error": "In our tests of HSE06 on 15 magnetic insulators, beside four in which it gave no value or didn't finish, the electronic permittivity was typically 6% from the measured one, and no crystal's mean error was much over 10%, except in two compounds of Eu, whose values were 20 and 51% too high."}, "notes": ["The indices and the reflectance, at normal incidence, hold well below the gap and above the vibrations, and the polarisability is by Clausius and Mossotti's relation. A single permittivity is a mean over directions, and the single index and the reflectance follow from the mean electronic permittivity. The principal indices are listed lowest first, and the birefringence is their spread.", "Tensors have x along a and y in the plane of a and b, and a Born tensor is that of the atom at its site's listed position, with a row for each direction of the field. An element's sites are numbered in the structure's order.", "The structure's stability wasn't tested in HSE06.", "The remaining notes are on the crystal's structure and ground state.", "r²SCAN can choose the wrong magnetic order, or give one to a crystal that really has none."], "caution": "Some of these results are doubtful; see the notes after them.", "values": {"electronic_permittivity": 10.1, "refractive_index": 3.17, "principal_refractive_indices": [2.83, 3.042, 3.602], "birefringence": 0.771, "reflectance_below_the_gap": 0.271, "electronic_polarisability_Å3_per_formula_unit": 16.4, "electronic_permittivity_tensor": [[8.01, 0, 0], [0, 9.25, 0], [0, 0, 13.0]], "born_charges_e": [{"site": "La", "mean": 4.11, "tensor": [[4.39, 0, 0], [0, 3.61, 0], [0, 0, 4.33]]}, {"site": "Mn", "mean": 3.29, "tensor": [[0.56, 0, 0], [0, 4.83, 0], [0, 0, 4.47]]}, {"site": "N1", "mean": -3.81, "tensor": [[-2.68, 0, 0], [0, -5.72, 0], [0, 0, -3.03]]}, {"site": "N2", "mean": -3.85, "tensor": [[-3.32, 0, 0], [0, -3.16, 0], [0, 0, -5.05]]}]}, "structure": {"cell": {"a": 3.624, "b": 3.911, "c": 12.909}, "sites": [["La", "4i", 0, 0, 0.3507], ["Mn", "2a", 0, 0, 0], ["N", "2d", 0.5, 0, 0.5], ["N", "4i", 0, 0, 0.1571]], "relaxed_in": "r²SCAN", "starting_structure": "a guess, made by putting other elements into another crystal's structure, and relaxing or resizing it with learned potentials"}, "ground_state": {"method": "r²SCAN", "program": "dft", "energy_above_hull_meV_per_atom": 0, "magnetic_order": "antiferromagnetic"}, "notes_on_the_results": {"notes": ["Those differ slightly, which adds to the error of any difference between the runs, and can by itself fail a check.", "The field's first k-mesh was too coarse, so HSE06's response is from a finer one.", "Where the gap without exact exchange is narrow or closed, as it is here, HSE06's electronic permittivity can be far off.", "The remaining notes are on the crystal's structure and ground state.", "Calculated moments can open a gap as narrow as this crystal's in one that is really a metal, as r²SCAN's do in TaSe₂, though a real gap may also be wider."]}, "run_times": {"this_property": ["HSE06 single point (12 atoms, 48 k-points, spin-polarised): 21 s on 16 vCPUs (AMD EPYC).", "HSE06 DFPT permittivity and Born charges with their ground state (12 atoms, 48 k-points, spin-polarised): 24 min on 32 vCPUs (AMD EPYC).", "PBEsol+U single point, 5 runs (12 atoms, spin-polarised): from 9 s (36 k-points, light settings) to 22 s (200 k-points) on 4 vCPUs (AMD EPYC), summing to 68 s.", "PBEsol+U search for the lowest filling of the orbitals, 2 runs (12 atoms, 20 k-points, spin-polarised, light settings): 5 to 7 s each on 4 vCPUs (AMD EPYC).", "PBEsol+U single point with band energies, 3 runs (12 atoms, 200 k-points, spin-polarised): from 9 s (bands at 15 k-points) to 21 s (bands at 199 k-points) on 16 vCPUs (AMD EPYC), summing to 44 s.", "HSE06 DFPT permittivity and Born charges with their ground state (12 atoms, 240 k-points, further k-points of its own for the field's response, spin-polarised): 25 min on 32 vCPUs (AMD EPYC).", "Together these used 27 vCPU-hours."]}}